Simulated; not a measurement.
{"formula": "Fe2TaAl", "space_group": "Fm-3m", "property": "Mössbauer parameters", "of": {"nucleus": "57Fe"}, "method": {"name": "r²SCAN", "program": "dft", "known_error": "In our tests its isomer shifts missed 37 measured ones by 0.07 mm/s on average, and its splittings were typically a quarter off, but far more in FeSi, FeP and FeSe and where d orbitals are nearly degenerate."}, "notes": ["The parameters are for atoms at rest. Velocities are for the γ ray of 14.41 keV.", "The isomer shift is against α-iron, at room temperature, from the density at the nucleus by a straight line that is fitted to the measured shifts of 37 sites.", "The values leave out spin–orbit coupling.", "The remaining notes are on the crystal's structure and ground state.", "In an intermetallic compound, boride, carbide or silicide of a transition metal, the gap in r²SCAN can be too wide as well as too narrow."], "values": {"sites": {"Fe": {"isomer_shift_mm_per_s": 0.01, "quadrupole_splitting_mm_per_s": 0}}}, "structure": {"cell": {"a": 5.865}, "sites": [["Fe", "8c", 0.25, 0.25, 0.25], ["Ta", "4a", 0, 0, 0], ["Al", "4b", 0.5, 0.5, 0.5]], "relaxed_in": "r²SCAN", "starting_structure": "a calculated one from the Open Quantum Materials Database"}, "ground_state": {"method": "r²SCAN", "program": "dft", "energy_above_hull_meV_per_atom": 0, "magnetic_order": "none"}, "notes_on_the_results": {"notes": ["By Löwdin's projections, Fe's d orbitals hold 7.04 electrons. These counts move charge from anions to cations, so they compare only between sites with like neighbours, and to about 0.03 electron."]}, "run_times": {"this_property": ["r²SCAN single point with electric field gradients (4 atoms, 9×9×9 k-mesh): 4 s on 4 vCPUs (AMD EPYC).", "r²SCAN single point (4 atoms, 9×9×9 k-mesh): 3 s on 4 vCPUs (AMD EPYC).", "Together these used 28 vCPU-seconds."]}}